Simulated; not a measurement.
{"formula": "KCuPaSe3", "space_group": "Cmcm", "property": "refractive index and optical absorption", "method": {"name": "r²SCAN+rVV10 by independent particles, moved to HSE06's gap, without excitons, local fields, phonons or spin–orbit coupling", "program": "dft", "known_error": "We have no test on magnets, and in our tests on 54 other crystals with direct gaps over 1.2 eV, it missed the refractive index measured below the gap by 3% on average."}, "notes": ["Spin–orbit coupling, which is left out, splits a partly filled f shell, and may change the gap and this spectrum markedly.", "The onsets share the error of HSE06's gap. We have no test on such magnets, and in our tests on four magnetic dioxides of actinides HSE06 missed the measured gap by 0.3 eV on average.", "The remaining notes are on the crystal's structure and ground state.", "Few compounds of Pa have been made, so a missing competing phase is likelier than usual.", "A partly filled 5f shell has several states in r²SCAN, and a calculation can end in one that is up to 0.1 eV per atom above the lowest, with another gap and another ranking of the magnetic orders.", "r²SCAN puts the filled 5f levels of protactinium too high and the empty ones too low, so the real gap may be much wider than r²SCAN's.", "With spin–orbit coupling a gap in r²SCAN+rVV10 is usually too narrow, so it needn't be nearer the real one than the gap without.", "r²SCAN+rVV10 can choose the wrong magnetic order, or give one to a crystal that really has none."], "caution": "Some of these results are doubtful; see the notes after them.", "structure": {"cell": {"a": 4.141, "b": 14.229, "c": 10.754}, "sites": [["K", "4c", 0, 0.2543, 0.25], ["Cu", "4c", 0, 0.5325, 0.25], ["Pa", "4a", 0, 0, 0], ["Se", "4c", 0, 0.9328, 0.25], ["Se", "8f", 0, 0.3693, 0.5648]], "relaxed_in": "r²SCAN+rVV10", "starting_structure": "a calculated one from the Open Quantum Materials Database"}, "values": {"refractive_index_at_long_wavelengths": 2.38, "electronic_permittivity": 5.69, "refractive_index_at_589_nm": 2.59, "refractive_index_at_589_nm_by_polarisation": {"along a": 2.67, "along b": 2.35, "along c": 2.74}, "birefringence_at_long_wavelengths": 0.232, "birefringence_at_589_nm": 0.39, "abbe_number": null, "onset_of_direct_absorption_at_1_per_μm_eV": 2.17, "onset_above_band_gap_eV": 0.09, "onset_of_direct_absorption_at_10_per_μm_eV": 3.72, "direct_absorption_at_589_nm_per_μm": 0, "efficiency_of_an_ideal_solar_cell_0.5_μm_thick_by_direct_absorption_percent": 16.0}, "ground_state": {"method": "r²SCAN+rVV10", "program": "dft", "energy_above_hull_meV_per_atom": 0, "magnetic_order": "antiferromagnetic"}, "notes_on_the_results": {"notes": ["Every transition is moved up by 1.35 eV, which makes the least direct gap 2.11 eV, as in HSE06. The band gap in HSE06 is 2.07 eV, and without phonons nothing is absorbed between the two.", "The transition across r²SCAN+rVV10's least direct gap is forbidden or nearly so: its Kane energy 2|p|²/m is under 0.01 eV. The first transition at that point whose mean Kane energy is 1 eV or more lies 2.47 eV higher.", "Some polarisation reaches 1 per μm at 2.12 eV, and at 2.75 eV all of them do, a spread of 0.63 eV. By axis, it is first reached at 2.19 eV along a, 2.75 eV along b and 2.12 eV along c. In between, the strongest absorption falls back to 1.5 per μm, at 2.74 eV.", "Up to 9 eV, the mean ε₂, smoothed by 0.1 eV, has peaks of 0.73 at 2.4 eV, 6.7 at 4.7 eV and 6.2 at 6.7 eV.", "The mean index doesn't rise from 656 nm to 486, where it is 2.51 and 2.51, so it has no Abbe number.", "Sunlight (AM1.5G) offers 13.0 mA/cm² above the band gap of 2.07 eV, of which a film 500 nm thick on a mirror, with no reflection at its front, absorbs 9.9. With only the radiative loss of a perfect absorber with that gap, a film's efficiency would be 16.0%. That is as uncertain as the absorption near the edge.", "The shift exceeds the gap that it corrects, so the strength of the absorption near the edge is uncertain. Where that absorption is strong, the index is uncertain too, even at long wavelengths. In a magnet one shift for all transitions is crude, and those within an ion's own shell, which colour many such crystals, are missing. With Pa, spin–orbit coupling could lower the edge by anything from almost nothing to about 1.2 eV, and no value from this spectrum is corrected for that. If p, d or f levels of Pa form a band edge, spin–orbit coupling mixes them, which can brighten a weak or forbidden transition, though not one that parity forbids, and can shrink the spread between polarisations. r²SCAN+rVV10 misplaces the f levels of Pa, so the transitions from or to them are unreliable.", "The remaining notes are on the crystal's structure and ground state.", "The ground state's moments on protactinium are the spins alone, without the orbital moments that spin–orbit coupling brings. The real moments on protactinium, and their order, may be quite different, or they may vanish.", "The ground state's band edges weren't searched for again with spin–orbit coupling, so its gap with that may be too wide."]}, "run_times": {"this_property": ["HSE06 single point with band energies, 2 runs (24 atoms, 12 k-points, bands at 8 k-points, spin-polarised): 14 to 36 min each on 32 vCPUs (Intel Xeon).", "PBEsol+U single point, with its SCF unconverged (24 atoms, 4 k-points, spin-polarised): 2.5 min on 4 vCPUs (Intel Xeon).", "PBEsol+U single point, 2 runs (24 atoms, 4 k-points, spin-polarised): 26 s to 6.0 min each on 4 vCPUs (Intel Xeon).", "PBEsol+U search for the lowest filling of the orbitals (24 atoms, 4 k-points, spin-polarised, light settings): 3.0 min on 4 vCPUs (Intel Xeon).", "r²SCAN+rVV10 single point with independent-particle optics, 2 runs (24 atoms, 72 k-points, spin-polarised): 3.2 min (1 k-point for the optics, 85 empty bands) and 1.9 h (162 empty bands, k·p interpolation between the k-points) on 16 vCPUs (Intel Xeon).", "Together these used 58 vCPU-hours."]}}